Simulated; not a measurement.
{"formula": "Co2PuBr8", "space_group": "C2/m", "property": "Bader charges", "method": {"name": "r²SCAN+U+rVV10 (U = 2.3 eV on Co), with Bader's analysis of the density", "program": "our DFT code", "known_error": "In our tests on over 100 crystals, our DFT code's and VASP's mean charges of an element differed by 0.01 e in the median, and by about 0.3 e at most, in perchlorates, where our DFT code's match a calculation with all the electrons."}, "notes": ["A Bader charge is not an oxidation state: in a salt it's usually smaller, and in an alloy it also counts how the atoms share the space.", "Our own script averages the atoms' charges, and gives any maximum of the density on a bond between two like atoms of a non-metal or metalloid to those atoms.", "The values leave out spin–orbit coupling.", "The remaining notes are on the crystal's structure and ground state.", "A partly filled 5f shell has several states in r²SCAN, and a calculation can end in one that is up to 0.1 eV per atom above the lowest, with another gap and another ranking of the magnetic orders.", "r²SCAN puts the filled 5f levels of plutonium too high and the empty ones too low, so the real gap may be much wider than r²SCAN's, as it was by 1.5 to 2 eV in our tests of three dioxides.", "r²SCAN+U+rVV10 can choose the wrong magnetic order, or give one to a crystal that really has none."], "caution": "The crystal's structure or ground state is in some doubt; see the notes after the results.", "values": {"mean_charges_e": {"Co": 1.06, "Pu": 2.05, "Br": -0.52}, "mean_basin_volumes_Å3": {"Co": 13.8, "Pu": 19.2, "Br": 36.8}}, "structure": {"cell": {"a": 13.652, "b": 7.788, "c": 6.445, "beta": 92.04}, "sites": [["Co", "4i", 0.1753, 0, 0.621], ["Pu", "2a", 0, 0, 0], ["Br", "4i", 0.1734, 0, 0.2411], ["Br", "4i", 0.339, 0, 0.7247], ["Br", "8j", 0.0826, 0.2465, 0.7505]], "relaxed_in": "r²SCAN+U+rVV10 (U = 2.3 eV on Co)", "starting_structure": "a calculated one from the Alexandria database"}, "ground_state": {"method": "r²SCAN+U+rVV10", "program": "our DFT code", "energy_above_hull_meV_per_atom": 103, "magnetic_order": "antiferromagnetic"}, "notes_on_the_results": {"notes": ["The remaining notes are on the crystal's structure and ground state.", "The crystal's relaxation moved far from the starting structure.", "The ground state's moments on plutonium are the spins alone, without the orbital moments that spin–orbit coupling brings. The real moments on plutonium, and their order, may be quite different, or they may vanish."]}, "run_times": {"this_property": ["Our DFT code, r²SCAN+U+rVV10 single point with Bader charges (22 atoms, 64 k-points, spin-polarised): 55 s on 16 vCPUs (AMD EPYC)."]}}